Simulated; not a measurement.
{"formula": "Ce3NS3", "space_group": "Pnma", "property": "electric field gradients and quadrupole couplings", "method": {"name": "r²SCAN", "program": "dft", "known_error": "In our tests on 74 crystals, none a known magnet or with a U, 83 quadrupole couplings lay typically 10% from the measured ones, but small ones can be far off, and in four salts with nearly degenerate d orbitals Fe's Mössbauer splittings were mostly 1.6 to 3 times too large."}, "notes": ["The gradients are for atoms at rest. Vzz is the tensor's principal value of largest size. A coupling is the size of eQVzz/h, for the isotope's tabulated quadrupole moment Q (Stone, IAEA, INDC(NDS)-0833, 2021). A site's number counts its element's sites in the structure's order.", "Spin–orbit coupling is left out, which can move the gradients at and beside Ce. In our tests it moved some heavy elements' by next to nothing, and Bi's in Bi₂Se₃ by over half.", "The gradients are those of the magnetic state, whose order, uneven filling of the orbitals or slight distortion can give a site a gradient or an asymmetry that the structure's symmetry forbids. Where it makes a site's atoms differ, the largest is given. An NQR line leaves out the hyperfine field of that order, which would split it.", "The remaining notes are on the crystal's structure and ground state.", "r²SCAN leaves the 4f electron of trivalent Ce at the Fermi level, which can make an insulator a metal. A partly filled 4f shell has several states in r²SCAN, and a calculation can end in one that is up to 0.1 eV per atom above the lowest.", "r²SCAN can give a metal moments that are too large, or that the real one lacks, and can choose the wrong order."], "caution": "Some of these results are doubtful; see the notes after them.", "values": {"sites": {"Ce1": {"Vzz_1e21_V_per_m2": null}, "Ce2": {"Vzz_1e21_V_per_m2": null}, "Ce3": {"Vzz_1e21_V_per_m2": null}, "N": {"Vzz_1e21_V_per_m2": 0.66, "asymmetry": 0.68, "Vzz_axis": "towards a neighbouring Ce", "isotope": "14N", "quadrupole_coupling_size_MHz": 0.326, "highest_NQR_line_MHz": 0.3}, "S1": {"Vzz_1e21_V_per_m2": -0.43, "asymmetry": 0.36, "isotope": "33S", "quadrupole_coupling_size_MHz": 0.716, "highest_NQR_line_MHz": 0.366}, "S2": {"Vzz_1e21_V_per_m2": -1.2, "asymmetry": 0.48, "isotope": "33S", "quadrupole_coupling_size_MHz": 2.01, "highest_NQR_line_MHz": 1.04}, "S3": {"Vzz_1e21_V_per_m2": -0.51, "asymmetry": 0.07, "isotope": "33S", "quadrupole_coupling_size_MHz": 0.857, "highest_NQR_line_MHz": 0.429}}}, "structure": {"cell": {"a": 12.252, "b": 4.061, "c": 13.082}, "sites": [["Ce", "4c", 0.0394, 0.25, 0.1507], ["Ce", "4c", 0.0847, 0.25, 0.6268], ["Ce", "4c", 0.2242, 0.25, 0.8668], ["N", "4c", 0.0485, 0.25, 0.7976], ["S", "4c", 0.0812, 0.25, 0.3924], ["S", "4c", 0.2705, 0.25, 0.2003], ["S", "4c", 0.3623, 0.25, 0.499]], "relaxed_in": "r²SCAN", "starting_structure": "a calculated one from the Materials Project"}, "ground_state": {"method": "r²SCAN", "program": "dft", "energy_above_hull_meV_per_atom": 0, "magnetic_order": "ferromagnetic", "kind_of_order_is_decided_in_this_method": false}, "notes_on_the_results": {"notes": ["In 10²¹ V/m², Vzz comes out as +12.1 (asymmetry 0.49) at Ce1, −11.8 (asymmetry 0.24) at Ce2 and +7.22 (asymmetry 0.75) at Ce3. That isn't given as a value, since the f shell may be partly filled, and this calculation can't be relied on for which of its orbitals are filled.", "By Löwdin's projections, N's p orbital along the axis of Vzz holds 1.35 electrons, and the two across it 1.36 each on average. These counts move charge from anions to cations, so they compare only between sites with like neighbours, and to about 0.03 electron. In our tests an imbalance of under 0.2 electron followed the gradient poorly.", "At S1, S2 and S3, a coarser mesh of k-points may change the gradient by up to a quarter, or by 0.04 × 10²¹ V/m² where it is small.", "The remaining notes are on the crystal's structure and ground state.", "The magnetic order is undecided, since the lowest states are too close to rank with confidence."]}, "run_times": {"this_property": ["r²SCAN single point with electric field gradients, 2 runs (28 atoms, spin-polarised): 7.3 min (90 k-points) and 9.6 min (162 k-points) on 16 vCPUs (AMD EPYC).", "r²SCAN single point (28 atoms, 144 k-points, spin-polarised): 12 min on 16 vCPUs (AMD EPYC).", "Together these used 7.6 vCPU-hours."]}}